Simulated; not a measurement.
{"formula": "URuGa5", "space_group": "P4/mmm", "property": "relaxed structure and formation energy", "method": {"name": "r²SCAN", "program": "dft", "known_error": "On compounds of Pa to Cm in our tests, with or without rVV10, it missed over 50 measured formation enthalpies by 0.07 to 0.08 eV per atom and 147 volumes by 2.2% on average."}, "notes": ["A learned potential took the relaxation's first steps, and DFT finished it. No distortion of lower symmetry was looked for, except any that an order of spins or orbitals brings, so the crystal may be unstable against one.", "The values with spin–orbit coupling rest on a further run, with no atom moved and the spins started along c. All the others leave it out. With Pa to Cm we haven't tested the coupling's effect on the formation energy, which can differ much between functionals.", "The hull is built from a list of measured and predicted phases of these elements, in the same method. Most of those were relaxed by a learned potential and then loosely by DFT, which in a few left the potential's cell as it was.", "In our tests the cohesive energies of 22 transition metals missed by 0.4 eV per atom on average, and a compound carries its elements' errors in proportion.", "In our tests the cohesive energies of Th to Cm missed by up to 1 eV per atom.", "The states at the Fermi level are averaged over about 0.1 eV.", "A label such as Ga1 counts that element's sites, in the structure's order.", "Our list of phases has no other structure of this formula, so none was compared.", "A partly filled 5f shell has several states in r²SCAN, and a calculation can end in one that is up to 0.1 eV per atom above the lowest, with another gap and another ranking of the magnetic orders. In our tests, r²SCAN's volumes for metals with moments on uranium ran from 4% too small to 7% too large.", "The moments on uranium are the spins alone, without the orbital moment, which opposes the spin and is usually as large or larger. The real moments on uranium, and their order, may be quite different, and in many such metals they vanish.", "Uranium has no stable isotope, so this crystal is radioactive.", "DFT can miss strong correlation in the 5f bands of uranium, so the real states at the Fermi level may be quite different.", "r²SCAN can give a metal moments that are too large, or that the real one lacks, and can choose the wrong order."], "structure": {"cell": {"a": 4.315, "c": 6.794}, "sites": [["U", "1a", 0, 0, 0], ["Ru", "1b", 0, 0, 0.5], ["Ga", "1c", 0.5, 0.5, 0], ["Ga", "4i", 0, 0.5, 0.3043]], "relaxed_in": "r²SCAN", "before_relaxation": {"source": "a calculated one from the Materials Project", "space_group": "P4/mmm", "cell": {"a": 4.35, "c": 6.705}, "sites": [["U", "1a", 0, 0, 0], ["Ru", "1b", 0, 0, 0.5], ["Ga", "1c", 0.5, 0.5, 0], ["Ga", "4i", 0, 0.5, 0.3049]]}}, "values": {"formation_energy_eV_per_atom": -0.437, "energy_above_hull_meV_per_atom": 0, "cohesive_energy_eV_per_atom": 4.14, "band_gap_eV": 0.0, "states_at_fermi_level_per_eV_per_atom": 0.54, "unenhanced_sommerfeld_coefficient_mJ_per_K2_per_mol_of_atoms": 1.27, "density_g_per_cm3": 9.03, "volume_Å3_per_atom": 18.07, "magnetic_order": "antiferromagnetic", "kind_of_order_is_decided_in_this_method": true, "net_moment_μB_per_formula_unit": 0.0, "formation_energy_with_spin_orbit_eV_per_atom": -0.442, "band_gap_with_spin_orbit_eV": 0.0, "states_at_fermi_level_with_spin_orbit_per_eV_per_atom": 0.56, "dimensions_of_bonding": 3, "is_polar": false, "nearest_neighbours_Å": {"Ru–Ga": 2.53, "Ga–Ga": 2.66, "U–Ga": 2.99}, "neighbours": {"U": "12 Ga (8 at 2.99 and 4 at 3.05 Å) and 2 Ru at 3.40 Å", "Ru": "8 Ga at 2.53 Å and 2 U at 3.40 Å", "Ga1": "8 Ga at 2.99 Å and 4 U at 3.05 Å [cuboctahedron]", "Ga2": "2 Ru at 2.53 Å, 7 Ga (1 at 2.66, 2 at 2.99 and 4 at 3.05 Å) and 2 U at 2.99 Å"}, "lowest_mixture_of_other_formulas": [{"formula": "U4RuGa12", "space_group": "Im-3m", "share_of_atoms": 0.607, "formation_energy_eV_per_atom": -0.45, "structure_is_by_analogy": true}, {"formula": "RuGa3", "space_group": "P4_2/mnm", "share_of_atoms": 0.286, "formation_energy_eV_per_atom": -0.398, "structure_is_from": "the Materials Project"}, {"formula": "RuGa2", "space_group": "Fddd", "share_of_atoms": 0.107, "formation_energy_eV_per_atom": -0.439, "structure_is_from": "the Materials Project"}], "energy_above_that_mixture_meV_per_atom": -3}, "measured": ["Measurements find no magnetic order (quoted by Kaneko et al., Physica B Condensed Matter, 2003)."], "notes_on_the_results": {"notes": ["The formation energy is relative to α-U, hcp Ru and α-Ga.", "The relaxed crystal is itself among the listed phases, one from the Materials Project, and the Materials Project or the COD lists a sample in its space group."]}, "run_times": {"relaxation_and_ground_state": ["r²SCAN single point, 10 runs: from 12 s (7 atoms, 384 k-points, light settings) to 59 s (14 atoms, 192 k-points, spin-polarised, light settings) on 4 vCPUs (AMD EPYC), summing to 6.0 min.", "r²SCAN single point, 3 runs (14 atoms, spin-polarised): from 21 s (192 k-points, light settings) to 54 s (320 k-points) on 16 vCPUs (AMD EPYC), summing to 1.9 min.", "r²SCAN relaxation, 2 runs (spin-polarised): 47 s (7 atoms, 294 k-points, 7 steps) and 67 s (14 atoms, 150 k-points, 5 steps) on 16 vCPUs (AMD EPYC).", "r²SCAN single point with band energies (14 atoms, 320 k-points, bands at 108 k-points, spin-polarised): 54 s on 16 vCPUs (AMD EPYC).", "r²SCAN single point with density of states (14 atoms, 5×5×5 k-mesh, 10×10×10 k-mesh for the density of states, spin-polarised): 35 s on 16 vCPUs (AMD EPYC).", "r²SCAN+SOC single point with density of states (14 atoms, 5×5×5 k-mesh, 10×10×10 k-mesh for the density of states): 5.3 min on 16 vCPUs (AMD EPYC).", "Together these used 3.2 vCPU-hours."]}}